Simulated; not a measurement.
{"formula": "La3Ni2Pt7", "space_group": "R-3m", "property": "magnetocrystalline anisotropy and orbital moments", "method": {"name": "r²SCAN with spin–orbit coupling, in the projected form, by second variation, summed by tetrahedra", "program": "dft", "known_error": "On 20 ferromagnetic metals in our tests, given their measured structures and orders, it had the measured easy direction for 16 and the anisotropy constant within a factor of two for 10, but another order can reverse its sign. r²SCAN has no unique form for spins that can tilt. On 60 random magnets with small cells, in the DFT code but with smearing, older PAW data and coarser k-meshes, the spin–orbit part in its multicollinear form, which we trust less, differed from the projected form's by a median of 21%, and had the other sign for 6. In the projected form, second variation came within 10% of self-consistent runs for 56 of the 58 of those that had both."}, "notes": ["With so heavy an element, second variation can be a third off a self-consistent result.", "The anisotropy is for 0 K, and includes the dipolar energy. We haven't tested the orbital moments against measurements.", "An element's sites are numbered as they come in the structure.", "The remaining notes are on the crystal's structure and ground state.", "r²SCAN can give a metal moments that are too large, or that the real one lacks, and can choose the wrong order."], "caution": "Some of these results are doubtful; see the notes after them.", "structure": {"cell": {"a": 5.446, "c": 25.883}, "sites": [["La", "3a", 0, 0, 0], ["La", "6c", 0, 0, 0.1388], ["Ni", "6c", 0, 0, 0.333], ["Pt", "3b", 0, 0, 0.5], ["Pt", "18h", 0.1656, 0.8344, 0.2551]], "relaxed_in": "r²SCAN", "starting_structure": "a calculated one from the Alexandria database"}, "values": {"anisotropy_constant_MJ_per_m3": -0.097, "anisotropy_energy_meV_per_magnetic_atom": -0.067, "easy_plane_at_right_angles_to": "c", "direction_is_clear_of_the_k_point_error": false, "spin_magnetisation_T": 0.07, "orbital_moments_μB": {"spins along c": {"La1": -0.002, "Ni": 0.022, "Pt1": 0.003, "Pt2": 0.016}, "spins along a": {"La1": -0.009, "Ni": 0.012, "Pt1": -0.003, "Pt2": 0.026}}}, "ground_state": {"method": "r²SCAN", "program": "dft", "energy_above_hull_meV_per_atom": 18, "magnetic_order": "ferromagnetic", "kind_of_order_is_decided_in_this_method": false}, "notes_on_the_results": {"notes": ["Spin–orbit coupling is added to the collinear state by second variation. In r²SCAN the spin moments within atomic spheres are La1 −0.04, La2 −0.03, Ni 0.60, Pt2 0.08 μB.", "The spins come out lying in the plane at right angles to c. Along c they cost 0.067 meV per magnetic atom more, so K = −0.097 MJ/m³, to within about 0.069 from the k-points and how they are summed. K is too near its error, so which direction is easier isn't settled.", "In meV per magnetic atom, the energy along a less that along c is made of −0.092 from spin–orbit coupling in second variation with smearing, +0.025 from removing the smearing and −0.001 from the dipolar fields between the atoms (without a sample's shape). Half the change in each element's spin–orbit energy is La +0.002, Ni +0.104, Pt −0.119. That splits what two elements cause together equally between them, and would add up to the first part if second order were exact. Here the shares add up to −0.013, which is far from it, so they are at best a rough guide to which element causes the anisotropy.", "Orbital moments are means over a site's atoms, projected on orthogonalised (Löwdin) atomic orbitals, in second variation, and positive where parallel to the atom's spin.", "The anisotropy field 2|K|/M would be 3.46 T, but no field, magnetic hardness or energy product is given as a value, since K's sign isn't settled.", "The dipolar part is summed over the spin density of the run without spin–orbit coupling. It leaves out each atom's field on itself, taking an atom to be all the points that lie nearest to it.", "In its projected form, r²SCAN sees the spin density only along the direction that is being tested, so a tilt of the spins away from that direction has no exchange field.", "By the DFT code's own check, second variation's spin–orbit part may be off even in sign, through terms of higher order in the coupling or too coarse a k-mesh.", "The finest k-mesh has 1,568 points. The directions' energies are summed on it by tetrahedra, which have no smearing but converge more slowly with the k-mesh. The density, the spin and orbital moments and the elements' shares have a Gaussian smearing of 0.1 eV. The PAW data and the cutoff, of 627 eV, are the defaults of the DFT code.", "The remaining notes are on the crystal's structure and ground state.", "The magnetic order is undecided, since the lowest states are too close to rank with confidence."]}, "run_times": {"this_property": ["r²SCAN single point (12 atoms, 196 k-points, spin-polarised): 53 s on 4 vCPUs (Intel Xeon).", "NumPy and SciPy, dipolar sum over the spin density: 11 s on 4 vCPUs (Intel Xeon).", "r²SCAN single point with force-theorem magnetic anisotropy, continued from the converged state (12 atoms, 196 k-points, 1,568-point k-mesh for the non-self-consistent bands, spin-polarised): 7.3 min on 4 vCPUs (Intel Xeon).", "Together these used 34 vCPU-minutes."]}}